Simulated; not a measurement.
{"formula": "Y2CoPt", "space_group": "Pmc2_1", "property": "orbital make-up of the electronic states", "method": {"name": "r²SCAN, with Löwdin's projections of the states", "program": "our DFT code", "known_error": "In our tests on 61 crystals, our DFT code and VASP agreed within 0.05 eV on a centre and 1 point on a share nine times in ten, but another choice of orbitals often changes a share by 10 to 60% of itself, and typically moves a centre by 0.1 eV, or by 0.3 for an early metal's d and 0.7 for a metal's p."}, "notes": ["Our DFT code projects the states on free atoms' orbitals, made orthogonal by Löwdin's method, and our own script averages over energy, so counts and shares are approximate.", "A shell's centre is the mean energy of the middle 80% of its filled states, over all its element's atoms, and its marks are the means around their 10% and 90% points. Its count includes its share of the bonds, so a formally empty shell has one too.", "Energies are from the Fermi level, and states are counted down to −12 eV, or −17 for Y 4d. A shell may have gaps between its marks, so its centre is a mean and needn't be a level. Weight in a distant band can pull a mark far out, and the centre too.", "Densities of states are of both spins, and are converged to about 5%, except beside narrow peaks and in dips. Those at the Fermi level are averaged over about 0.1 eV, so beside a steep edge they take in its tail.", "The rest of the states lies in shells that aren't named, such as most elements' outer s, or in no orbital, as between the atoms. Most metals' empty p shells aren't projected on, so their neighbours' counts and shares take in part of that weight.", "The d shell of Y is wide enough to take in part of the neighbours' states, so its weight in the filled states and at the Fermi level can be too high.", "These states are calculated without spin–orbit coupling, which would split Pt 5d.", "The remaining notes are on the crystal's structure and ground state.", "r²SCAN puts the magnetic metals Cr, Fe and Co too low in energy beside many of their compounds, so one that has been made can seem unstable, most of all where that element is among its competing phases.", "r²SCAN can give a metal moments that are too large, or that the real one lacks, and can choose the wrong order."], "caution": "The crystal's structure or ground state is in some doubt; see the notes after the results.", "structure": {"cell": {"a": 4.082, "b": 5.761, "c": 7.414}, "sites": [["Y", "2a", 0, 0.1168, 0], ["Y", "2b", 0.5, 0.3778, 0.3531], ["Co", "2a", 0, 0.3858, 0.6362], ["Pt", "2b", 0.5, 0.1292, 0.7142]], "relaxed_in": "r²SCAN", "starting_structure": "a calculated one from the Open Quantum Materials Database"}, "values": {"filled_shells": {"Y 4d": {"electrons_per_atom": 2.0, "centre_eV": -2.2, "lower_mark_eV": -4.6, "upper_mark_eV": -0.4}, "Co 3d": {"electrons_per_atom": 7.8, "centre_eV": -2.04, "lower_mark_eV": -3.8, "upper_mark_eV": -0.8}, "Pt 5d": {"electrons_per_atom": 9.0, "centre_eV": -3.78, "lower_mark_eV": -4.5, "upper_mark_eV": -2.2}}, "states_at_the_fermi_level_per_eV_per_atom": 0.59, "mean_states_per_eV_per_atom_in_ranges_from_the_fermi_level": {"−1.5 to 0 eV": 0.96, "−0.3 to 0 eV": 0.5, "0 to 0.3 eV": 0.61, "0 to 1.5 eV": 0.98}, "shares_at_the_fermi_level_percent": {"Y 4d": 48, "Co 3d": 23, "Pt 5d": 5, "the rest": 24}, "states_at_the_fermi_level_per_eV_per_atom_of_its_element": {"Y 4d": 0.57, "Co 3d": 0.54, "Pt 5d": 0.13}}, "ground_state": {"method": "r²SCAN", "program": "our DFT code", "energy_above_hull_meV_per_atom": 105, "magnetic_order": "antiferromagnetic"}, "notes_on_the_results": {"notes": ["Within 1.5 eV of the Fermi level the density of states, per eV and atom and averaged over about 0.1 eV, is highest (1.50) at −1.10 eV. It stays above half of that from −1.53 to −0.58 eV, which reaches beyond those 1.5 eV. Within 1.5 eV of the Fermi level it is lowest (0.45) at −0.15 eV.", "The remaining notes are on the crystal's structure and ground state.", "In its magnetic order, a distortion shifts atoms by up to 0.06 Å, which is averaged out in the structure that is given."]}, "run_times": {"this_property": ["Our DFT code, r²SCAN single point with density of states (16 atoms, 144 k-points, 1,024-point k-mesh for the density of states, spin-polarised): 8.5 min on 16 vCPUs (Intel Xeon)."]}}